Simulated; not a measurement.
{"formula": "Rb2NiPt2Se4", "space_group": "Fmmm", "property": "spin–orbit splittings at the band edges", "method": {"name": "r²SCAN with spin–orbit coupling", "program": "dft", "known_error": "In our tests on 11 semiconductors with no atom heavier than tellurium, r²SCAN's split-off energies were typically 5% under the measured ones (in Carrier and Wei, arXiv:cond-mat/0403409), while its gaps are usually too narrow, and its spin splittings have had only one test against measurement (Sakano et al., arXiv:1205.3005)."}, "notes": ["The bands, and so the gap, were made self-consistent with spin–orbit coupling, with no atom moved.", "The crystal has an inversion, which with time reversal keeps every level twofold, so no band's spins are split.", "Coordinates of k are in the reciprocal axes of the conventional cell."], "caution": "The crystal's structure or ground state is in some doubt; see the notes after the results.", "values": {"r²SCAN_gap_without_the_coupling_eV": 0.76, "r²SCAN_gap_with_the_coupling_eV": 0.7, "valence_top_at": "zone-boundary point k = (0, 1, 1)", "conduction_bottom_at": "zone-boundary point k = (0, 1, 1)", "valence_spin_splitting_meV": 0, "valence_spin_splitting_coefficient_α_eV_Å": 0, "conduction_spin_splitting_meV": 0, "conduction_spin_splitting_coefficient_α_eV_Å": 0}, "structure": {"cell": {"a": 6.64, "b": 10.534, "c": 13.415}, "sites": [["Rb", "8i", 0, 0, 0.3532], ["Ni", "4a", 0, 0, 0], ["Pt", "8e", 0.25, 0.25, 0], ["Se", "16m", 0, 0.1634, 0.1175]], "relaxed_in": "r²SCAN+rVV10", "starting_structure": "a calculated one from the Open Quantum Materials Database"}, "ground_state": {"method": "r²SCAN+rVV10", "program": "dft", "energy_above_hull_meV_per_atom": 13, "magnetic_order": "none"}, "notes_on_the_results": {"notes": ["Without the coupling, neither edge is a threefold level that lies clear of the other bands, so no split-off energy is given.", "The remaining notes are on the crystal's structure and ground state.", "At its size, the gap in r²SCAN+rVV10 is typically 20 to 40% too narrow, by our tests, and can be under half the real one."]}, "run_times": {"this_property": ["r²SCAN single point, 2 runs (9 atoms): 6 s (45 k-points) and 17 s (189 k-points) on 4 vCPUs (Intel Xeon).", "r²SCAN single point with band energies (9 atoms, 5×5×5 k-mesh, bands at 121 k-points): 9 s on 16 vCPUs (Intel Xeon).", "r²SCAN single point with band energies, 2 runs (9 atoms, 5×5×5 k-mesh): 15 s (bands at 14 k-points) and 18 s (bands at 25 k-points) on 4 vCPUs (Intel Xeon).", "r²SCAN+SOC single point with band energies (9 atoms, 75 k-points, with a search for the band edges over many further k-points): 29 s on 16 vCPUs (Intel Xeon).", "Together these used 14 vCPU-minutes."]}}